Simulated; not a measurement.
{"formula": "Pd6Ga2As", "space_group": "P-62m", "property": "orbital make-up of the electronic states", "method": {"name": "r²SCAN, with Löwdin's projections of the states", "program": "our DFT code", "known_error": "In our tests on 61 crystals, our DFT code and VASP agreed within 0.05 eV on a centre and 1 point on a share nine times in ten, but another choice of orbitals often changes a share by 10 to 60% of itself, and typically moves a centre by 0.1 eV, or by 0.3 for an early metal's d and 0.7 for a metal's p."}, "notes": ["Our DFT code projects the states on free atoms' orbitals, made orthogonal by Löwdin's method, and our own script averages over energy, so counts and shares are approximate.", "A shell's centre is the mean energy of the middle 80% of its filled states, over all its element's atoms, and its marks are the means around their 10% and 90% points. Its count includes its share of the bonds, so a formally empty shell has one too.", "Energies are from the Fermi level, and states are counted down to −12 eV, or −17 for Ga 4s, Ga 4p, As 4s and As 4p. A shell may have gaps between its marks, so its centre is a mean and needn't be a level. Weight in a distant band can pull a mark far out, and the centre too.", "Densities of states are of both spins, and are converged to about 5%, except beside narrow peaks and in dips. Those at the Fermi level are averaged over about 0.1 eV, so beside a steep edge they take in its tail.", "The rest of the states lies in shells that aren't named, such as most elements' outer s, or in no orbital, as between the atoms. Most metals' empty p shells aren't projected on, so their neighbours' counts and shares take in part of that weight."], "structure": {"cell": {"a": 6.738, "c": 3.446}, "sites": [["Pd", "3f", 0.2654, 0, 0], ["Pd", "3g", 0.6015, 0, 0.5], ["Ga", "2c", "1/3", "2/3", 0], ["As", "1b", 0, 0, 0.5]], "relaxed_in": "r²SCAN", "starting_structure": "a calculated one from the Alexandria database"}, "values": {"filled_shells": {"Pd 4d": {"electrons_per_atom": 9.3, "centre_eV": -2.93, "lower_mark_eV": -5.0, "upper_mark_eV": -1.3}, "Ga 4s": {"electrons_per_atom": 1.2, "centre_eV": -6.9, "lower_mark_eV": -8.5, "upper_mark_eV": -1.7}, "Ga 4p": {"electrons_per_atom": 2.1, "centre_eV": -3.45, "lower_mark_eV": -6.1, "upper_mark_eV": -0.6}, "As 4s": {"electrons_per_atom": 1.6, "centre_eV": -12.09, "lower_mark_eV": -13.2, "upper_mark_eV": -3.5}, "As 4p": {"electrons_per_atom": 3.4, "centre_eV": -4.94, "lower_mark_eV": -6.7, "upper_mark_eV": -0.8}}, "states_at_the_fermi_level_per_eV_per_atom": 0.35, "mean_states_per_eV_per_atom_in_ranges_from_the_fermi_level": {"−1.5 to 0 eV": 0.71, "−0.3 to 0 eV": 0.4, "0 to 0.3 eV": 0.25, "0 to 1.5 eV": 0.19}, "shares_at_the_fermi_level_percent": {"Pd 4d": 45, "Ga 4p": 21, "As 4p": 15, "Ga 4s": 6, "As 4s": 2, "the rest": 10}, "states_at_the_fermi_level_per_eV_per_atom_of_its_element": {"Pd 4d": 0.23, "Ga 4s": 0.093, "Ga 4p": 0.33, "As 4s": 0.066, "As 4p": 0.47}}, "ground_state": {"method": "r²SCAN", "program": "our DFT code", "energy_above_hull_meV_per_atom": 7, "magnetic_order": "none"}, "notes_on_the_results": {"notes": ["Within 1.5 eV of the Fermi level the density of states, per eV and atom and averaged over about 0.1 eV, is highest (1.62) at −1.40 eV. Within 1.5 eV of the Fermi level it is lowest (0.13) at +0.90 eV."]}, "run_times": {"this_property": ["Our DFT code, r²SCAN single point with density of states (9 atoms, 360 k-points, 2,299-point k-mesh for the density of states): 93 s on 4 vCPUs (AMD EPYC)."]}}